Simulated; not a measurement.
{"property": "how strain changes a hop's barrier", "host": "zinc-blende ZnSe", "formula": "ZnSe", "defect": "an interstitial In", "symbol": "In_i", "method": "Plane-wave PAW DFT, in a supercell of 256 sites with one k-point away from Γ, Gaussian smearing of 0.01 eV and no symmetry, at 0 K and without vibrations, dispersion or spin–orbit coupling. The starts are the lowest form and the highest saddle of the lowest path for long-range travel that a search with elastic bands had found in r²SCAN, without strain and with an older build. r²SCAN relaxed the atoms to 0.005 eV/Å without strain, and to 0.01 at each strain of the series. The saddle, to twice those forces, came from a minimum-mode search that tested its curvature and order once but not its ends, and was mostly followed by relaxations across that mode and our own Newton steps along it. HSE06 and PBEsol each moved the atoms again, without strain. Each method has its own lattice and elastic constants, and its cutoff's middle is 450 eV in r²SCAN, 390 eV in HSE06 and 390 eV in PBEsol. Each relaxed cell was searched for lower electronic states. A strained one starts from the unstrained structure and magnetic order, so another form may come lower under strain. Dipoles come from the stress less the perfect supercell's, averaged over the defect's own symmetry. Charged formation energies have Kumagai and Oba's correction, with r²SCAN's static permittivity and its slope in the strain. Their dipoles take the band edge's own slope, in place of the program's estimated offset. A barrier is a plain difference of energies.", "known_error": "This kind missed its check against measurements. The main methods missed five measured migration volumes, all small, by 93% of their mean size on average. Only one was in a host with a gap, germanium, where r²SCAN has the right sign but over twice the size. No saddle's anisotropy was checked. A migration volume can depend on the supercell's size, mostly in oxides and Ge. In r²SCAN a larger supercell changed 13 of 77 migration volumes by over 10% and 0.5 Å³, with a median of 19% among those. Ten of them were among the 32 in oxides, and two among the five in Ge.", "definitions": "Strain and stress are positive in tension. The conventional cell's a lies along x and its b in the plane of x and y, and tensors are listed as xx, yy, zz, yz, xz and xy. The elastic dipole is minus the formation energy's slope in the strain, with the atoms' chemical potentials fixed. The relaxation volume is that energy's slope in the pressure, where 1 Å³ is 6.24 meV/GPa. It's the crystal's change of volume at a fixed number of sites. An atom's listed neighbours are only its nearest, and may leave out bonds that are over about a tenth longer. A charged defect's values depend on where its electrons go, and have the Fermi level tied to the valence band's top unless they name the conduction band. Where a strain splits either edge, dipoles and slopes take its mean. The barrier is the saddle's energy over the lowest form's, which needn't lie beside it, and leaves out the defect's formation. The migration dipole is the saddle's less the mean over the lowest form's orientations, and a positive migration volume means that pressure raises the barrier. Under biaxial strain the crystal is a film on the named plane with a free face, and under uniaxial stress a bar along the named direction with free sides, both by linear elasticity. Slopes are for the printed orientation under each equivalent plane or direction. The series takes at each sign the one that lowers the energy most, as if the defect could turn, and does so for the form and the saddle separately, so it gives the easiest copy of this hop, which needn't be enough for long-range travel. The barrier's slopes hold only while a strain splits the lowest form's orientations by less than kT.", "notes": ["In its lowest form the added In has taken a site of Zn, and the atom between the sites is the Zn that it ousted.", "Another form lay within 0.15 eV of the lowest, and could fall below it under strain.", "This charge needn't be the stable one at a given Fermi level."], "host_crystal": {"space_group": "F-43m", "a_b_c_Å": {"r²SCAN": [5.667, 5.667, 5.667], "HSE06": [5.701, 5.701, 5.701], "PBEsol": [5.634, 5.634, 5.634]}, "volume_per_atom_Å3": {"r²SCAN": 22.74, "HSE06": 23.16, "PBEsol": 22.35}, "bulk_modulus_GPa": {"r²SCAN": 65, "HSE06": 62, "PBEsol": 65}, "elastic_constants_in_r²SCAN_GPa": {"C11": 90, "C12": 53, "C44": 41}, "band_gap_eV": {"r²SCAN": 1.88, "HSE06": 2.34, "PBEsol": 1.24}, "gap_under_pressure_meV_per_GPa": {"r²SCAN": 65.6, "HSE06": 72.1, "PBEsol": 60.9}}, "lowest_form": {"charge": 1, "net_spin_μB": 0, "structure_in_r²SCAN": {"point_group_within_0.04_Å": "3m", "in_words": "One In has 1 Zn at 2.54 Å and 4 Se at 2.71 to 2.75 Å, and lies 0.46 Å from a site of Zn, which in the perfect crystal has 4 neighbours at a mean 2.45 Å. One Zn lies between the sites, with 1 In at 2.54 Å, 3 Se at 2.58 to 2.59 Å and 3 Zn at 2.59 Å. The host's other largest moves are Se by 0.38 Å, Se by 0.38 Å and Se by 0.38 Å.", "nearest_atoms_Å": ["In -0.73 -0.73 0.73", "Zn 0.73 0.73 -0.73", "Se 3.28 0.42 -0.42", "Se 0.42 3.28 -0.42", "Zn 1.91 1.91 1.25", "Se 0.42 0.42 -3.28", "Zn 1.91 -1.25 -1.91", "Zn -1.25 1.91 -1.91", "Se 0.54 0.54 2.76", "Se 0.54 -2.76 -0.54", "Se -2.76 0.54 -0.54", "Se -2.32 -2.32 2.32"]}, "Bader_charges_and_volumes_in_r²SCAN": "In +0.97 e and 20.7 Å³; Zn +0.29 e and 14.8 Å³; the perfect host's Se -0.84 e and 30.9 Å³; the perfect host's Zn +0.84 e and 14.6 Å³", "elastic_dipole_eV": {"r²SCAN": [13.6, 13.6, 13.6, 2.3, 2.3, -2.3], "HSE06": [12.9, 12.9, 12.9, 2.5, 2.5, -2.5], "PBEsol": [13.2, 13.2, 13.2, 2.0, 2.0, -2.0]}, "relaxation_volume_Å3": {"r²SCAN": 33.3, "HSE06": 33.2, "PBEsol": 32.4}, "relaxation_volume_with_the_Fermi_level_at_the_conduction_band_Å3": {"r²SCAN": 43.8, "HSE06": 44.8, "PBEsol": 42.2}}, "saddle": {"charge": 1, "net_spin_μB": 0, "structure_in_r²SCAN": {"point_group_within_0.04_Å": "1", "in_words": "One In lies between the sites, with 1 Zn at 2.53 Å, 1 Se at 2.53 Å, 1 Zn at 2.95 Å and 1 Se at 3.02 Å. One Se lies between the sites, with 3 Zn at 2.44 to 2.57 Å and 1 In at 2.53 Å. A site of Se, which in the perfect crystal has 4 neighbours at a mean 2.45 Å, is empty, with 3 Zn at 2.71 to 2.81 Å and 1 Zn at 3.29 Å from its middle. The host's other largest moves are Zn by 0.85 Å, Se by 0.51 Å, Zn by 0.47 Å and Zn by 0.43 Å.", "nearest_atoms_Å": ["Se 0.34 -0.91 -0.79", "In -0.01 1.03 0.80", "Zn -1.80 -1.73 -1.62", "Zn 1.27 -1.83 1.36", "Zn -2.12 1.84 1.95", "Zn 1.33 1.23 -1.82", "Se 2.40 2.67 -0.01", "Se -0.38 3.06 3.20", "Zn -1.88 4.41 4.54"]}, "Bader_charges_and_volumes_in_r²SCAN": "In +0.60 e and 24.9 Å³; Se -0.85 e and 28.6 Å³", "elastic_dipole_eV": {"r²SCAN": [12.1, 15.2, 15.4, 7.7, -4.4, -4.3], "HSE06": [11.5, 14.4, 14.7, 7.2, -4.4, -4.3], "PBEsol": [11.4, 14.0, 14.2, 6.8, -4.0, -3.8]}, "relaxation_volume_Å3": {"r²SCAN": 34.9, "HSE06": 34.8, "PBEsol": 32.5}, "relaxation_volume_with_the_Fermi_level_at_the_conduction_band_Å3": {"r²SCAN": 45.4, "HSE06": 46.4, "PBEsol": 42.3}}, "hop": {"largest_moves_between_its_ends": "In by (0.0, -2.4, 2.4) Å", "barrier_eV": {"r²SCAN": 0.38, "HSE06": 0.23, "PBEsol": 0.32}, "migration_dipole_eV": {"r²SCAN": [-1.4, 1.6, 1.8, 7.7, -4.4, -4.3], "HSE06": [-1.4, 1.5, 1.8, 7.2, -4.4, -4.3], "PBEsol": [-1.7, 0.8, 1.1, 6.8, -4.0, -3.8]}, "migration_volume_Å3": {"r²SCAN": 1.6, "HSE06": 1.6, "PBEsol": 0.1}, "slopes_of_the_barrier": {"meV_per_%_of_biaxial_strain": {"(0 0 1)": {"r²SCAN": 20, "HSE06": 20, "PBEsol": 22}, "(0 1 0)": {"r²SCAN": 15, "HSE06": 13, "PBEsol": 16}, "(1 0 0)": {"r²SCAN": -51, "HSE06": -49, "PBEsol": -39}}, "meV_per_%_of_strain_under_uniaxial_stress": {"[1 1 0]": {"r²SCAN": 52, "HSE06": 53, "PBEsol": 49}, "[1 -1 0]": {"r²SCAN": -32, "HSE06": -33, "PBEsol": -26}, "[1 0 -1]": {"r²SCAN": -36, "HSE06": -37, "PBEsol": -32}, "[0 1 1]": {"r²SCAN": -102, "HSE06": -96, "PBEsol": -87}, "[0 1 -1], [1 0 1]": {"r²SCAN": 51, "HSE06": 49, "PBEsol": 48}}}, "classical_rates_with_an_assumed_prefactor_of_1e13_per_s": {"at_400_°C": {"log10_of_hops_per_s": {"r²SCAN": 10.2, "HSE06": 11.3, "PBEsol": 10.6}, "factor_at_1_GPa_of_pressure": {"r²SCAN": 0.84, "HSE06": 0.84, "PBEsol": 0.99}, "range_of_the_methods_in_decades": 1.1}}}, "agreement_of_the_methods": "Each of the defect's volumes and slopes has 3 methods. Of the 13 that aren't close to zero, they agree on every sign, and their range is a median 11% of the largest size.", "series_in_r²SCAN": {"hydrostatic_pressure": {"volume_change_%": [-1.5, 0.0, 1.5], "pressure_GPa": [1.01, 0.0, -0.94], "lowest_form": {"mean_distance_from_In_to_its_1_nearest_Zn_Å": [2.533, 2.542, 2.551]}, "saddle": {"mean_distance_from_In_to_its_1_nearest_Zn_Å": [2.524, 2.531, 2.538]}, "barrier_eV": [0.387, 0.378, 0.368]}, "biaxial_strain_on_(0 0 1)_unless_another_is_named": {"strain_%": [-2.0, -1.0, 0.0, 1.0, 2.0], "stress_GPa": [-1.73, -0.84, 0.0, 0.78, 1.52], "volume_change_per_unit_strain": 0.83, "lowest_form": {"mean_distance_from_In_to_its_1_nearest_Zn_Å": [2.531, 2.537, 2.542, 2.547, 2.551]}, "saddle": {"plane": ["(0 0 1)", "(0 0 1)", null, "(1 0 0)", "(1 0 0)"], "mean_distance_from_In_to_its_1_nearest_Zn_Å": [2.52, 2.525, 2.531, 2.529, 2.527]}, "barrier_eV": [0.325, 0.355, 0.378, 0.328, 0.277]}, "uniaxial_stress_along_[1 1 0]_unless_another_is_named": {"strain_%": [-1.0, 0.0, 1.0], "stress_GPa": [-0.83, 0.0, 0.8], "volume_change_per_unit_strain": 0.42, "lowest_form": {"direction": ["[1 1 0]", null, "[1 -1 0]"], "mean_distance_from_In_to_its_1_nearest_Zn_Å": [2.537, 2.542, 2.542]}, "saddle": {"direction": ["[1 1 0]", null, "[0 1 1]"], "mean_distance_from_In_to_its_1_nearest_Zn_Å": [2.527, 2.531, 2.531]}, "barrier_eV": [0.348, 0.378, 0.304]}}, "run_times": ["r²SCAN relaxation and search for lower states of the perfect supercell, in the DFT code (256 atoms): 343 s on 32 vCPUs (Intel Xeon).", "r²SCAN relaxation and search for lower states, in the DFT code (257 atoms): 679 s on 32 vCPUs (AMD EPYC 9755).", "r²SCAN relaxations and searches for lower states under strain of the perfect supercell, in the DFT code, 6 runs (256 atoms): 743 to 1,732 s each on 32 vCPUs (AMD EPYC 9755, Intel Xeon 6975P-C).", "r²SCAN relaxations and searches for lower states under strain, in the DFT code (257 atoms): 4,263 s on 32 vCPUs (Intel Xeon 6975P-C).", "r²SCAN saddle search and search for lower states, in the DFT code (257 atoms): 2,922 s on 32 vCPUs (AMD EPYC 9755).", "r²SCAN saddle searches and searches for lower states under strain, in the DFT code (257 atoms): 6,230 s on 32 vCPUs (AMD EPYC 9755).", "HSE06 relaxation and search for lower states of the perfect supercell, in the DFT code (256 atoms): 89 s on one H100.", "HSE06 relaxation and search for lower states, in the DFT code (257 atoms): 100 s on one H100.", "HSE06 saddle search and search for lower states, in the DFT code (257 atoms): 116 s on one H100.", "PBEsol relaxation and search for lower states of the perfect supercell, in the DFT code (256 atoms): 365 s on 32 vCPUs (AMD EPYC 9755).", "PBEsol relaxation and search for lower states, in the DFT code (257 atoms): 377 s on 32 vCPUs (AMD EPYC 9755).", "PBEsol saddle search and search for lower states, in the DFT code (257 atoms): 552 s on 32 vCPUs (AMD EPYC 9755)."]}